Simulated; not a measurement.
{"formula": "Ru2O5", "space_group": "C2/c", "property": "altermagnetism and spin splitting", "method": {"name": "r²SCAN", "program": "The DFT code and BoltzTraP2 26.3.1", "known_error": "Its classing of a given order agreed with a second analysis for all 137 antiferromagnets in our tests, and r²SCAN overstated the largest splitting by 40% in the one metal that we set against photoemission (Yang et al., arXiv:2405.12575)."}, "notes": ["These values belong to the calculated collinear order, which may well not be the real one, and another order would have others.", "A mean splitting is over a k-mesh with points where symmetry allows no splitting, which in our tests made it typically 5% too low, and can hide most of a small one.", "The search can miss an order that alternates from cell to cell, which would be no altermagnet. In our tests on 166 altermagnets that such a search had put below all other sorts of order, a missed one cut that lead by over 25% in a quarter of them, and lay below the altermagnet in two.", "The remaining notes are on the crystal's structure and ground state.", "Without a U, r²SCAN can turn an insulating oxide or halide with moments into a metal.", "r²SCAN can give a metal moments that are too large, or that the real one lacks, and can choose the wrong order."], "caution": "The crystal's structure or ground state is in some doubt; see the notes after the results.", "structure": {"cell": {"a": 12.233, "b": 4.71, "c": 5.26, "beta": 102.38}, "sites": [["Ru", "8f", 0.1407, 0.2443, 0.2817], ["O", "4e", 0, 0.413, 0.25], ["O", "8f", 0.1019, 0.0674, 0.9633], ["O", "8f", 0.201, 0.4179, 0.6335]], "relaxed_in": "r²SCAN", "starting_structure": "a calculated one from the Alexandria database"}, "values": {"is_altermagnet": true, "largest_spin_moment_within_a_sphere_μB": 0.96, "wave_type": "d", "mean_splitting_in_the_top_1_eV_of_filled_states_eV": 0.087, "mean_splitting_in_the_bottom_1_eV_of_empty_states_eV": 0.1, "largest_splitting_in_those_filled_states_eV": 0.368, "largest_spin_polarisation_of_a_current_percent": 32, "is_clearly_below_other_sorts_of_order": false, "best_other_order_less_best_altermagnet_meV_per_magnetic_atom": 1.4}, "ground_state": {"method": "r²SCAN", "program": "dft", "energy_above_hull_meV_per_atom": 0, "magnetic_order": "antiferromagnetic"}, "notes_on_the_results": {"notes": ["In the calculated order, spins are parallel out to 3.13 Å, and opposed in all of the Ru–Ru pairs at 3.39 Å and in all at 3.49 Å. The real crystal's pattern can be another.", "It is an altermagnet, of d-wave type. No translation or inversion takes one spin's atoms to the other's, but a twofold rotation does. So the two spins' bands are split, with a sign that changes across two surfaces through Γ. Of the orders that were searched, the best that isn't an altermagnet lies within 4 meV per Ru of it, which is too close to rank.", "The splittings leave out spin–orbit coupling, and are between each band and the same band of the other spin at its k-point. The largest splitting found in the top 1 eV of the filled states is 0.37 eV, between −0.01 and +0.36 eV from the Fermi level, at a point near k = (0.25, 0.13, 0.25). Bands are paired in order of energy, which understates a splitting where they cross. By BoltzTraP2, at 300 K and with one relaxation time for both spins, a current is polarised by up to 32%, one way roughly along [1 3 −3] and the other way roughly along [1 −3 −3]. Here k is in the reciprocal axes of the conventional cell.", "The remaining notes are on the crystal's structure and ground state.", "The ground state leaves out spin–orbit coupling, which is strong on Ru, and can change or remove the moments, and with them the order and any gap."]}, "run_times": {"this_property": ["BoltzTraP2, band interpolation and Boltzmann transport for one spin (14 atoms, 5 bands, 772 irreducible k-points): 5 s on 16 vCPUs (AMD EPYC)."]}}